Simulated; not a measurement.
{"formula": "NiTiO3", "space_group": "R-3", "property": "vacancy", "of": {"defect": "Ni vacancy", "charge": 0}, "method": {"name": "r²SCAN+U (U = 2.4 eV on Ni and 1.4 eV on Ti) supercell, relaxed in a fixed cell", "program": "dft"}, "notes": ["It is in an antiferromagnetic supercell of 80 atoms that repeats every 10.1 Å.", "With a U, the energy of elemental Ni has a shift that is fitted to measured formation enthalpies.", "In the compound the chemical potential of Ni is at most its element's, and wherever it is lower, the vacancy costs less by as much.", "Only the neutral defect was calculated, though in a crystal with a gap a charged one may cost less.", "The remaining notes are on the crystal's structure and ground state.", "In our tests on oxides of divalent Mn or Ni, the gap in r²SCAN with a U was mostly too narrow, by up to 1.8 eV.", "r²SCAN+U can choose the wrong magnetic order, or give one to a crystal that really has none."], "structure": {"cell": {"a": 5.042, "c": 13.798}, "sites": [["Ni", "6c", 0, 0, 0.1496], ["Ti", "6c", 0, 0, 0.356], ["O", "18f", 0.0157, 0.7015, 0.2533]], "relaxed_in": "r²SCAN+U (U = 2.4 eV on Ni and 1.4 eV on Ti)", "starting_structure": "a measured one from the Crystallography Open Database"}, "values": {"formation_energy_with_its_atom_put_in_its_element_eV": 5.02, "element_as": "Ni's fitted energy", "change_of_net_moment_muB": 2.0}, "ground_state": {"method": "r²SCAN+U", "program": "dft", "energy_above_hull_meV_per_atom": 0, "magnetic_order": "antiferromagnetic"}, "notes_on_the_results": {"notes": ["Relaxing moves the nearest atoms: 6 O by 0.12 Å outwards on average.", "The crystal's gap in r²SCAN+U is 3.27 eV, and the vacancy leaves 2.0 empty states in it, about 0.5 eV above the valence band, and 3.0 empty states in it, about 2.8 eV above the valence band. Further empty levels lie down to about 0.2 eV under the conduction band.", "If Ni's charge in the crystal is +2, as was assumed, its vacancy leaves two holes. A U can hold them on single atoms, so relaxations were started with them on chosen atoms, and with none chosen. In the lowest, they go partly to 1 Ni at 2.9 Å and 1 Ni at 5.8 Å from the empty site. The moment within those atoms' spheres is 1.2 μB, against 1.7 in the crystal. Of the four starts, one ended in that state. The start on 2 Ni at 2.9 Å ended with them partly on 2 Ni at 2.9 Å, 0.05 eV higher, and with a net moment of 4.0 μB in the cell against the lowest's 2.0. The start on 1 Ni at 4.1 Å and 1 Ni at 5.0 Å ended with them partly on 1 Ni at 5.0 Å and 1 Ni at 5.8 Å, at about the same energy. The start with none chosen ended with them on no single atom with a U, 0.07 eV higher, and with a net moment of 0.0 μB in the cell against the lowest's 2.0. No start put a lone hole on a single anion. Other placements may be lower.", "A learned potential (PET-OMat) gave DFT its first guess, and found no other low minimum by pushing the atoms around this vacancy. Two further starting structures for DFT had a new bond between two of the vacancy's anions. Those gave no clearly lower form. Also relaxed: the same site from a starting structure with bonded anions, 1.18 eV higher (its largest move is O's 0.79 Å and its shortest new contact is O–O at 1.48 Å); the same site from a starting structure with bonded anions, 2.33 eV higher (its largest move is O's 1.43 Å, its shortest new contact is O–O at 1.47 Å and its highest filled level lies about 1.1 eV above the valence band)."]}, "run_times": {"this_property": ["The learned potential PET-OMat, relaxations of a supercell with a vacancy (79 atoms, 1 defect position): 54 s on 16 vCPUs (AMD EPYC).", "r²SCAN+U relaxation in a fixed cell, 12 runs (2×2×2 k-mesh, spin-polarised): from 1.8 min (80 atoms, 6 steps) to 4.6 min (79 atoms, 13 steps) on 16 vCPUs (AMD EPYC), summing to 35 min.", "r²SCAN+U single point (20 atoms, 32 k-points, spin-polarised): 13 s on 4 vCPUs (AMD EPYC).", "r²SCAN+U single point, 2 runs (spin-polarised): 7 s (20 atoms, 100 k-points) and 3.1 min (79 atoms, 25 k-points) on 16 vCPUs (AMD EPYC).", "Together these used 11 vCPU-hours.", "Its runs, timed or not, include those on the perfect crystal, but not any shared ones behind its element's energy."]}}